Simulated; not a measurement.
{"formula": "CaCo2", "space_group": "Fd-3m", "property": "magnetic ground state among collinear orders", "method": {"name": "r²SCAN", "program": "dft", "known_error": "On metals of V to Ni other than oxides and halides in our tests, it told rightly whether a magnet has a net moment or is an antiferromagnet in 82 of 96, made strong magnets' net moments 14% too large on average, and gave moments to 13 of 22 that have no magnetic order. Its competing phases and elements may have used any of our builds. Put on one zero, their energies agreed within 0.13 meV per atom in nine of ten, but about one magnetic run in fifty ended in another state."}, "notes": ["The moments are spins alone, and a site's is that within a sphere whose radius is about 0.4 of its atom's shortest bond.", "Moments that are too large can reverse the polarisation's sign, as they do in iron.", "r²SCAN puts the magnetic metals Cr, Fe and Co too low in energy beside many of their compounds, so one that has been made can seem unstable, most of all where that element is among its competing phases.", "In our tests r²SCAN made most magnetic metals' net moments too large, a few by over half. A weak moment can be several times too large, and even a large one may not be real."], "caution": "Some of these results are doubtful; see the notes after them.", "values": {"magnetic_order": "ferromagnetic", "kind_of_order_is_decided_in_this_method": true, "net_moment_μB_per_formula_unit": 2.81, "magnetisation_T": 0.7, "site_moments_μB": {"Ca": -0.22, "Co": 1.81}, "spin_polarisation_at_fermi_level_percent": -63, "list_of_orders": [{"order": "parallel spins", "energy_meV_per_magnetic_atom": 0}, {"order": "spins opposed in 1/4 of the Co–Co pairs at 2.55 Å and half at 4.42 Å", "energy_meV_per_magnetic_atom": 83}, {"order": "spins opposed in 1/3 of the Co–Co pairs at 2.55 Å and 2/3 at 4.42 Å", "energy_meV_per_magnetic_atom": 149}, {"order": "spins opposed in 2/3 of the Co–Co pairs at 2.55 Å and 2/3 at 4.42 Å (1.4 μB on Co)", "energy_meV_per_magnetic_atom": 252}]}, "structure": {"origin_choice": 2, "cell": {"a": 7.215}, "sites": [["Ca", "8a", 0.125, 0.125, 0.125], ["Co", "16d", 0.5, 0.5, 0.5]], "relaxed_in": "r²SCAN", "starting_structure": "a calculated one from the Open Quantum Materials Database"}, "ground_state": {"method": "r²SCAN", "program": "dft", "energy_above_hull_meV_per_atom": 181}, "notes_on_the_results": {"notes": ["By their coarse meshes of k-points, the list's energies can be several meV off.", "The polarisation is averaged over about 0.1 eV, and is negative since it favours the minority spin.", "This is the lowest state found from six collinear starts. The list's distances and energies, per Co, are from rougher runs with fewer k-points, on the structure relaxed from parallel spins. With the two compared states relaxed and with the full k-points, the best other state lies 66 meV per Co higher. The list leaves out further states, from +277 up."]}}